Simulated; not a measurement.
{"formula": "La2RhS", "space_group": "Cmcm", "property": "Bader charges", "method": {"name": "r²SCAN+rVV10, with Bader's analysis of the density", "program": "our DFT code", "known_error": "In our tests on over 100 crystals, our DFT code's and VASP's mean charges of an element differed by 0.01 e in the median, and by about 0.3 e at most, in perchlorates, where our DFT code's match a calculation with all the electrons."}, "notes": ["Sites are numbered by element in the order of the structure's list, and are given only where an element's atoms differ by 0.05 e or more.", "A Bader charge is not an oxidation state: in a salt it's usually smaller, and in an alloy it also counts how the atoms share the space.", "Our own script averages the atoms' charges, and gives any maximum of the density on a bond between two like atoms of a non-metal or metalloid to those atoms.", "Electrons between the atoms, as in an electride, count as an atom's unless the density has a maximum there."], "values": {"mean_charges_e": {"La": 1.46, "Rh": -1.41, "S": -1.51}, "charges_of_unlike_sites_e": {"La1": 1.33, "La2": 1.58}, "mean_basin_volumes_Å3": {"La": 22.3, "Rh": 26.8, "S": 27.3}}, "structure": {"cell": {"a": 4.016, "b": 23.484, "c": 4.184}, "sites": [["La", "4c", 0, 0.0633, 0.25], ["La", "4c", 0, 0.3166, 0.25], ["Rh", "4c", 0, 0.4544, 0.25], ["S", "4c", 0, 0.1895, 0.25]], "relaxed_in": "r²SCAN+rVV10", "starting_structure": "a calculated one from the Alexandria database"}, "ground_state": {"method": "r²SCAN+rVV10", "program": "our DFT code", "energy_above_hull_meV_per_atom": 64, "magnetic_order": "none"}, "run_times": {"this_property": ["Our DFT code, r²SCAN+rVV10 single point with Bader charges (8 atoms, 480 k-points): 13 s on 16 vCPUs (AMD EPYC)."]}}